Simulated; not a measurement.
{"title": "Co-reactant's ligand exchange, on α-cristobalite SiO₂(101) with 4.9 single silanols per nm²: first HfI₄ binds at O–H and loses I as HI; and in this step H₂S replaces the grafted group's I with SH, releasing HI", "sort": "co-reactant's ligand exchange", "process": "Steps of this sort occur in a co-reactant's half-cycle of atomic layer deposition. These molecules and this surface are one of many combinations that were calculated for comparison, and need not be a working process.", "equation": "O–HfI₃* + H₂S → O–HfI₂(SH)* + HI", "notation": "A star marks what is bound to the surface. The atoms before a grafted atom count the surface's hydrogens that its ligands have taken, and it may be bonded to more.", "surface": "α-cristobalite SiO₂(101) with 4.9 single silanols per nm², carrying the product of O–H* + HfI₄ → O–HfI₃* + HI. Its Hf atom is bonded to one O and one OH of the face's own", "molecules": ["HfI₄, hafnium tetraiodide", "H₂S, hydrogen sulfide", "HI, hydrogen iodide"], "series": [{"series": "on α-cristobalite SiO₂(101) with 4.9 single silanols per nm²: first MI₄ binds at O–H and loses I as HI; and in this step H₂S replaces the grafted group's I with SH, releasing HI", "what_changes": "the central atom M", "here": "Hf"}, {"series": "on α-cristobalite SiO₂(101) with 4.9 single silanols per nm²: first HfL₄ binds at O–H and loses L as HL; and in this step H₂S replaces the grafted group's L with SH, releasing HL", "what_changes": "the ligand L", "here": "I"}, {"series": "on α-cristobalite SiO₂(101) with 4.9 single silanols per nm²: first HfI₄ binds at O–H and loses I as HI; and in this step HY replaces the grafted group's I with Y, releasing HI", "what_changes": "the molecule HY", "here": "H₂S"}], "method": {"slab": "The slab was cut from the bulk crystal, with two sheets of tetrahedra. Its lowest layers are held at the bulk's places, and their cut bonds are capped with H. Its top was annealed with the learned potential PET-MAD-S 1.6, and r²SCAN+rVV10 then chose among several forms. The cell has r²SCAN+rVV10's own lattice constants. For this record DFT relaxed all but the 40 held atoms of the slab's 115 (HfSi₃₂H₁₅O₆₄I₃), in a periodic cell of 12.86 by 12.86 Å at 99° (1.63 nm²) that is 27.5 Å high.", "dft": "Plane-wave PAW DFT in our DFT code, with a cutoff of 540 eV (around which the plane waves fade out), the Γ point alone, Gaussian smearing of 0.01 eV and a dipole correction. Each gas is one molecule in a box, at the same cutoff. Structures were converged on r²SCAN+rVV10's own forces, to 0.03 eV/Å unless a doubt says otherwise, by our optimiser, in which a learned potential only chooses the next point. Each energy is then a single point with a search for lower electronic states, magnetic ones included. The values in HSE06-D3(BJ), rev-vdW-DF2, RPBE and ωB97M-V are such single points on r²SCAN+rVV10's structures, and not those methods' own minima or saddles. RPBE has no dispersion term, so can put a state that dispersion binds, as it does a large adsorbed molecule, far too high.", "search": "Paths were searched with the potential PET-MAD (PET-MAD-S 1.6, learned from r²SCAN without spin), with D3(BJ) added. From 8 choices of reacting atoms it relaxed 211 poses with the bonds half made, tried to climb from 32 of them to saddles, and drove the bonds from 20 other starts, and found 27 paths, repeats included. The choices were of these sorts: at the grafted Hf, with the molecule's hydrogen going straight to the I; at the grafted Hf, with the molecule's proton passed on by an OH bonded to one Si; at the grafted Hf, with the molecule's proton passed on by an OH bonded to one Hf and one Si. A second learned potential made 165 further searches for saddles and relaxed 200 poses of the adsorbed gas. The path that is given began as the second potential's proposal. 7 of the lowest paths were then tried in DFT. The record gives one that runs downhill from the gas if there is one, and otherwise the lowest, preferring those without side reactions. Each saddle has a negative curvature in DFT, and was followed down on both sides. A lower path, or another reaction altogether, may exist. Any barrier between the gas and the path's start wasn't searched for in DFT.", "zero_point_terms": "They are harmonic, from the vibrations of 10 atoms at and around the reacting bonds, with all the others held. Each is for r²SCAN+rVV10's own states, and needn't suit a method whose value is between others.", "warnings": "The optimiser's points go through the program's interface for dynamics, which can warn of a trajectory's energy whenever the search jumps to an unrelated structure. A real change of electronic state at a given structure shows against its single point, and is then listed as a doubt."}, "known_errors": ["This sort of step missed our check against measurements. Against 4 measured apparent activation energies, of silanes with silica's OH and of water with Al–CH₃, with zero-point terms added, r²SCAN+rVV10 was off by 0.27 eV on average (31% of their mean size), and too low in 2. On the same structures the error was 0.26 eV (30%) in HSE06-D3(BJ), 0.28 eV (33%) in rev-vdW-DF2, 0.48 eV (56%) in RPBE. Of 5 differences over 0.3 eV between those cases, r²SCAN+rVV10 had the right sign in 3, and was off by 0.45 eV (55%) on average. One reference was measured in supercritical CO₂, and one is our slope through two measured rates. No barrier of a metal precursor, or on a nitride, was checked. As a rough test of energies, one molecule's ligand exchanges in r²SCAN+rVV10 released this share of a whole cycle's measured heat, which includes the film's condensation: 72% for Al₂O₃.", "In 97 random steps of this kind, searched with one potential, a second search with twice the tries found a path more than 0.1 eV lower, or one with no barrier, in 16, where barriers averaged 0.9 eV. Three slower ones hadn't ended, and neither search can find a mechanism that wasn't among its routes.", "On our structures, mostly of non-metals, VASP's single points repeated 133 of r²SCAN+rVV10's barriers to 0.008 eV on average (1% of their mean size), and 159 reaction energies to 0.012 eV (1%). A finer k-mesh moved such values by under 0.01 eV on average (under 1%), and by 0.17 eV at most.", "Energies are electronic ones, extrapolated to no smearing, with no zero-point, thermal or entropy terms and no spin–orbit coupling. They hold for this slab and coverage, and the slab's size wasn't varied for this case."], "reacting_bonds": {"site_and_mechanism": "at the grafted Hf, with the molecule's hydrogen going straight to the I", "bonds_to_form": ["H117–I113", "Hf112–S116"], "bonds_to_break": ["S116–H117"], "bonds_free_to_break_or_stay": ["Hf112–I113"]}, "outcome": "One saddle was found on the path. The path's largest rise is from the adsorbed complex to the products apart.", "values": [{"quantity": "barrier", "definition": "The energy of the saddle less that of the adsorbed complex. The path itself starts 0.03 eV above the latter, and no barrier between those two was calculated.", "eV": {"r²SCAN+rVV10": 0.88, "HSE06-D3(BJ)": 0.95, "rev-vdW-DF2": 0.87, "RPBE": 0.98, "ωB97M-V": 1.09}, "agreement": "The slab's 4 methods with dispersion span 0.22 eV, or 25% of r²SCAN+rVV10's value.", "zero_point_term_to_add_eV": {"r²SCAN+rVV10": -0.02}}, {"quantity": "saddle's energy from the gas", "definition": "The energy of the saddle less that of the reactants apart. It's negative where the saddle lies below the gas's level.", "eV": {"r²SCAN+rVV10": 0.35, "HSE06-D3(BJ)": 0.35, "rev-vdW-DF2": 0.35, "RPBE": 0.79, "ωB97M-V": 0.62}, "agreement": "The slab's 4 methods with dispersion agree on the sign, and span 0.27 eV, or 77% of r²SCAN+rVV10's value. RPBE, without dispersion, has the same sign as r²SCAN+rVV10.", "zero_point_term_to_add_eV": {"r²SCAN+rVV10": 0.03}}, {"quantity": "reverse barrier", "definition": "The energy of the saddle less that of the path's end.", "eV": {"r²SCAN+rVV10": 0.17, "HSE06-D3(BJ)": 0.22, "rev-vdW-DF2": 0.17, "RPBE": 0.21, "ωB97M-V": 0.43}, "agreement": "The slab's 4 methods with dispersion span 0.26 eV, or 153% of r²SCAN+rVV10's value.", "zero_point_term_to_add_eV": {"r²SCAN+rVV10": 0.03}}, {"quantity": "largest rise", "definition": "Each method's own largest rise from one state to a later one, between the reactants and the products, among the states that it calculated. In r²SCAN+rVV10 it's from the adsorbed complex to the products apart.", "eV": {"r²SCAN+rVV10": 1.06, "HSE06-D3(BJ)": 1.18, "rev-vdW-DF2": 1.0, "RPBE": 0.98, "ωB97M-V": 1.09}, "agreement": "The slab's 4 methods with dispersion span 0.18 eV, or 17% of r²SCAN+rVV10's value.", "zero_point_term_to_add_eV": {"r²SCAN+rVV10": -0.08}}, {"quantity": "adsorption energy", "definition": "The energy of the adsorbed complex less that of the reactants apart. It's negative where the gas binds, before it reacts. Only places near the reacting sites were searched.", "eV": {"r²SCAN+rVV10": -0.53, "HSE06-D3(BJ)": -0.61, "rev-vdW-DF2": -0.52, "RPBE": -0.19, "ωB97M-V": -0.46}, "agreement": "The slab's 4 methods with dispersion agree on the sign, and span 0.15 eV, or 28% of r²SCAN+rVV10's value. RPBE, without dispersion, has the same sign as r²SCAN+rVV10.", "zero_point_term_to_add_eV": {"r²SCAN+rVV10": 0.05}}, {"quantity": "reaction energy", "definition": "The energy of the products apart less that of the reactants apart. It's negative where the step releases energy. The surface after was relaxed from this path's end, and may not be in its lowest form.", "eV": {"r²SCAN+rVV10": 0.53, "HSE06-D3(BJ)": 0.58, "rev-vdW-DF2": 0.48, "RPBE": 0.47, "ωB97M-V": 0.55}, "agreement": "The slab's 4 methods with dispersion agree on the sign, and span 0.10 eV, or 19% of r²SCAN+rVV10's value. RPBE, without dispersion, has the same sign as r²SCAN+rVV10.", "zero_point_term_to_add_eV": {"r²SCAN+rVV10": -0.03}}, {"quantity": "reaction energy to the lowest product found", "definition": "The same equation's energy, to the lowest product of a separate search over sites and conformers, which a learned potential proposed and DFT relaxed. No path to that product was calculated. This case's series take this value. Its route or site, before it relaxed: at the grafted Hf, with the molecule's proton passed on by an OH bonded to one Si. In it O106 is bonded to H117 and Si82; Hf112 is bonded to O98, O105, S116, I115 and I113; S116 is bonded to H118 and Hf112; H117 is bonded to O106.", "eV": {"r²SCAN+rVV10": 0.45, "HSE06-D3(BJ)": 0.5, "rev-vdW-DF2": 0.4, "RPBE": 0.32, "ωB97M-V": 0.49}, "agreement": "The slab's 4 methods with dispersion agree on the sign, and span 0.10 eV, or 22% of r²SCAN+rVV10's value. RPBE, without dispersion, has the same sign as r²SCAN+rVV10."}, {"quantity": "reaction energy before anything leaves", "definition": "The energy of the path's end less that of the reactants apart.", "eV": {"r²SCAN+rVV10": 0.17, "HSE06-D3(BJ)": 0.13, "rev-vdW-DF2": 0.18, "RPBE": 0.58, "ωB97M-V": 0.2}, "agreement": "The slab's 4 methods with dispersion agree on the sign, and span 0.07 eV, or 41% of r²SCAN+rVV10's value. RPBE, without dispersion, has the same sign as r²SCAN+rVV10.", "zero_point_term_to_add_eV": {"r²SCAN+rVV10": 0.0}}, {"quantity": "desorption energy of what leaves", "definition": "The energy of the products apart less that of the path's end. It includes the surface's relaxation afterwards, and no barrier to it was searched for.", "eV": {"r²SCAN+rVV10": 0.35, "HSE06-D3(BJ)": 0.45, "rev-vdW-DF2": 0.3, "RPBE": -0.12, "ωB97M-V": 0.36}, "agreement": "The slab's 4 methods with dispersion agree on the sign, and span 0.15 eV, or 43% of r²SCAN+rVV10's value. RPBE, without dispersion, has the opposite sign to r²SCAN+rVV10.", "zero_point_term_to_add_eV": {"r²SCAN+rVV10": -0.03}}], "rate_constants": {"about": "log₁₀ of rates in s⁻¹ over one saddle at one site, by harmonic transition-state theory. Each takes its method's energies, and r²SCAN+rVV10's quantum vibrations of the atoms that the zero-point terms cover, with those under 50 cm⁻¹ raised to that. The spread is that of the methods with dispersion. It isn't the whole error, since tunnelling, other paths, anharmonic motion and the other atoms' entropy are left out. None is given where a barrier is too low for the theory, or from a molecule that the method binds by under 3kT. They haven't been checked against measurements, and aren't rates of growth or etching.", "tables": [{"of": "From the gas over the saddle. It's for a free site and an ideal gas at 1 Torr, and holds while adsorbed molecules mostly desorb again. None is given where they would mostly fill the site. The products lie above this saddle, so the whole step can be far slower.", "rates": [{"celsius": 100, "log10_per_second": {"r²SCAN+rVV10": -3.7, "HSE06-D3(BJ)": -3.7, "rev-vdW-DF2": -3.7, "RPBE": -9.7, "ωB97M-V": -7.4}, "spread_in_decades": 3.7}, {"celsius": 200, "log10_per_second": {"r²SCAN+rVV10": -2.6, "HSE06-D3(BJ)": -2.6, "rev-vdW-DF2": -2.7, "RPBE": -7.4, "ωB97M-V": -5.6}, "spread_in_decades": 3.0}, {"celsius": 300, "log10_per_second": {"r²SCAN+rVV10": -2.0, "HSE06-D3(BJ)": -2.0, "rev-vdW-DF2": -2.0, "RPBE": -5.9, "ωB97M-V": -4.4}, "spread_in_decades": 2.4}, {"celsius": 400, "log10_per_second": {"r²SCAN+rVV10": -1.5, "HSE06-D3(BJ)": -1.5, "rev-vdW-DF2": -1.5, "RPBE": -4.8, "ωB97M-V": -3.5}, "spread_in_decades": 2.0}]}, {"of": "From the adsorbed complex over the saddle. The molecule can desorb instead, so this doesn't rank gases by how readily they react. The products lie above this saddle, so the whole step can be far slower.", "rates": [{"celsius": 100, "log10_per_second": {"r²SCAN+rVV10": 0.0, "HSE06-D3(BJ)": -1.1, "rev-vdW-DF2": 0.1, "RPBE": -1.4, "ωB97M-V": -2.9}, "spread_in_decades": 3.0}, {"celsius": 200, "log10_per_second": {"r²SCAN+rVV10": 2.4, "HSE06-D3(BJ)": 1.5, "rev-vdW-DF2": 2.5, "RPBE": 1.3, "ωB97M-V": 0.1}, "spread_in_decades": 2.4}, {"celsius": 300, "log10_per_second": {"r²SCAN+rVV10": 3.9, "HSE06-D3(BJ)": 3.2, "rev-vdW-DF2": 4.0, "RPBE": null, "ωB97M-V": 2.0}, "spread_in_decades": 2.0}, {"celsius": 400, "log10_per_second": {"r²SCAN+rVV10": 5.0, "HSE06-D3(BJ)": 4.4, "rev-vdW-DF2": 5.1, "RPBE": null, "ωB97M-V": 3.4}, "spread_in_decades": 1.7}]}, {"of": "Backwards from the path's end over the saddle. The molecule can desorb instead, so this doesn't rank gases by how readily they react.", "rates": [{"celsius": 100, "log10_per_second": {"r²SCAN+rVV10": 8.6, "HSE06-D3(BJ)": 8.0, "rev-vdW-DF2": 8.7, "RPBE": null, "ωB97M-V": 5.2}, "spread_in_decades": 3.5}, {"celsius": 200, "log10_per_second": {"r²SCAN+rVV10": 9.1, "HSE06-D3(BJ)": 8.6, "rev-vdW-DF2": 9.1, "RPBE": null, "ωB97M-V": 6.4}, "spread_in_decades": 2.7}, {"celsius": 300, "log10_per_second": {"r²SCAN+rVV10": 9.4, "HSE06-D3(BJ)": 9.0, "rev-vdW-DF2": 9.4, "RPBE": null, "ωB97M-V": 7.2}, "spread_in_decades": 2.2}, {"celsius": 400, "log10_per_second": {"r²SCAN+rVV10": 9.6, "HSE06-D3(BJ)": 9.2, "rev-vdW-DF2": 9.6, "RPBE": null, "ωB97M-V": 7.7}, "spread_in_decades": 1.9}]}]}, "states": {"about": "All of these are r²SCAN+rVV10's, unless a key names another method. An atom's number is its place in the cell, and a bonded neighbour is any atom within about 1.3 times the sum of the covalent radii, which at a saddle can be a mere contact. Energies count from the surface before the step, with any arriving gas far away. An imaginary wavenumber is from DFT's curvature along a direction that the optimiser's model gave, so its size is a lower limit. Stiff vibrations are the harmonic ones above 1300 cm⁻¹, of the atoms around the reacting bonds alone. A slab's gap and edges are those of the whole thin slab at its k-points, surface states and underside included, so they aren't the material's own. Where a molecule has no bound empty level, its LUMO is a state of its box. The dipole is the whole cell's, and is positive where its positive end is on top.", "in_order": [{"state": "the surface before the step", "is": "a minimum", "lengths_Å": {"Hf112–I113": 2.73}, "stiff_vibrations_per_cm": [3524], "bonded_neighbours_Å": {"Hf112": "O98 1.91, O105 2.35, I115 2.71, I113 2.73, I114 2.77", "I113": "Hf112 2.73"}, "bader_charges_e": {"Hf112": 2.32, "I113": -0.54}, "gap_eV": {"r²SCAN+rVV10": 3.45, "HSE06-D3(BJ)": 4.15}, "band_edges_from_the_vacuum_eV": {"r²SCAN+rVV10": {"highest_filled": -6.84, "lowest_empty": -3.39}, "HSE06-D3(BJ)": {"highest_filled": -7.24, "lowest_empty": -3.09}}, "dipole_e_Å": -0.42}, {"state": "the arriving gas", "is": "a molecule of H₂S", "lengths_Å": {"S116–H117": 1.34}, "stiff_vibrations_per_cm": [2703, 2716], "bonded_neighbours_Å": {"S116": "H118 1.34, H117 1.34", "H117": "S116 1.34"}, "bader_charges_e": {"S116": 0.05, "H117": -0.03}, "homo_lumo_gap_eV": {"r²SCAN+rVV10": 6.17, "HSE06-D3(BJ)": 6.44}}, {"state": "the adsorbed complex", "is": "a minimum off the path, the lowest that was found with the gas whole, which may lie at another site", "energy_eV": -0.53, "lengths_Å": {"S116–H117": 1.35, "S116–H102": 2.09, "H118–O107": 2.19}, "stiff_vibrations_per_cm": [2590, 2678, 2902], "bonded_neighbours_Å": {"H102": "O105 1.01", "O107": "H110 0.96, Si83 1.62", "S116": "H117 1.35, H118 1.35", "H117": "S116 1.35", "H118": "S116 1.35"}, "bader_charges_e": {"H102": 0.61, "O107": -1.44, "S116": -0.01, "H117": 0.01, "H118": 0.07, "sum over the atoms from the gas": 0.07}, "gap_eV": {"r²SCAN+rVV10": 3.45, "HSE06-D3(BJ)": 4.15}, "dipole_e_Å": -0.4}, {"state": "the path's start", "is": "a minimum", "energy_eV": -0.49, "lengths_Å": {"H117–I113": 3.2, "Hf112–S116": 2.83, "S116–H117": 1.35, "Hf112–I113": 2.82}}, {"state": "the saddle", "is": "a saddle", "energy_eV": 0.35, "lengths_Å": {"H117–I113": 2.08, "Hf112–S116": 2.62, "S116–H117": 1.5, "Hf112–I113": 4.19}, "angles_deg": {"S116–H117–I113": 165, "Hf112–I113–H117": 44, "H117–S116–Hf112": 91, "I113–Hf112–S116": 57}, "imaginary_wavenumber_per_cm": 32, "stiff_vibrations_per_cm": [2644, 3280], "bonded_neighbours_Å": {"Hf112": "O98 1.92, O105 2.25, S116 2.62, I115 2.69, I114 2.72", "I113": "H117 2.08", "S116": "H118 1.35, H117 1.50, Hf112 2.62", "H117": "S116 1.50, I113 2.08"}, "bader_charges_e": {"Hf112": 2.36, "I113": -0.55, "S116": -0.3, "H117": 0.19}, "gap_eV": {"r²SCAN+rVV10": 2.74, "HSE06-D3(BJ)": 3.42}, "dipole_e_Å": -0.28}, {"state": "the path's end", "is": "a minimum", "energy_eV": 0.17, "lengths_Å": {"H117–I113": 1.63, "Hf112–S116": 2.45, "S116–H117": 2.65, "Hf112–I113": 6.01}, "stiff_vibrations_per_cm": [2184, 2656, 3468], "bonded_neighbours_Å": {"Hf112": "O98 1.92, O105 2.32, S116 2.45, I115 2.71, I114 2.77", "I113": "H117 1.63", "S116": "H118 1.35, Hf112 2.45", "H117": "I113 1.63"}, "bader_charges_e": {"Hf112": 2.35, "I113": 0.03, "S116": -0.54, "H117": -0.02}, "gap_eV": {"r²SCAN+rVV10": 3.52, "HSE06-D3(BJ)": 4.24}, "dipole_e_Å": -0.39}, {"state": "the surface after the step", "is": "a minimum", "lengths_Å": {"Hf112–S116": 2.46}, "stiff_vibrations_per_cm": [2649, 3457], "bonded_neighbours_Å": {"Hf112": "O98 1.92, O105 2.34, S116 2.46, I115 2.71, I114 2.77", "S116": "H118 1.35, Hf112 2.46"}, "bader_charges_e": {"Hf112": 2.35, "S116": -0.54}, "gap_eV": {"r²SCAN+rVV10": 3.61, "HSE06-D3(BJ)": 4.32}, "band_edges_from_the_vacuum_eV": {"r²SCAN+rVV10": {"highest_filled": -6.91, "lowest_empty": -3.3}, "HSE06-D3(BJ)": {"highest_filled": -7.32, "lowest_empty": -3.0}}, "dipole_e_Å": -0.44}, {"state": "the leaving gas", "is": "a molecule of HI", "lengths_Å": {"H117–I113": 1.61}, "stiff_vibrations_per_cm": [2321], "bonded_neighbours_Å": {"I113": "H117 1.61", "H117": "I113 1.61"}, "bader_charges_e": {"I113": 0.06, "H117": -0.06}, "homo_lumo_gap_eV": {"r²SCAN+rVV10": 5.62, "HSE06-D3(BJ)": 6.2}}]}, "structures": {"about": "Positions in Å of the reacting groups and the atoms that hold them, with the vacuum along +z. The slab is periodic in its plane, so two bonded atoms may be printed a cell apart. The minima and saddles are r²SCAN+rVV10's.", "the path's start": "O98 1.69 11.28 13.82; O105 4.65 11.25 14.06; Hf112 2.76 11.44 15.41; I113 2.62 8.68 15.97; I114 3.86 14.06 15.66; I115 0.77 12.07 17.16; S116 4.77 11.18 17.39; H117 5.29 9.95 17.20; H118 5.82 11.81 16.84", "the saddle": "O98 1.75 11.17 13.87; O105 4.71 11.23 14.02; Hf112 2.92 11.47 15.37; I113 2.54 7.32 15.81; I114 3.80 14.01 15.83; I115 1.12 11.20 17.36; S116 4.48 10.07 16.93; H117 3.69 8.83 16.67; H118 5.48 9.69 16.11", "the path's end": "O98 1.72 11.21 13.80; O105 4.67 11.32 14.08; Hf112 2.76 11.59 15.37; I113 3.19 5.61 15.64; I114 3.92 14.06 15.86; I115 0.62 11.82 17.03; S116 3.61 9.63 16.58; H117 2.93 7.09 16.26; H118 4.89 9.71 16.19"}, "run_times": ["search for the lowest product with the learned potential PET-MAD and D3(BJ), 2 runs (117 to 118 atoms): 421 to 462 s each on 16 vCPUs (AMD EPYC, Intel Xeon).", "first guesses at the step's saddles with the learned potential PET-MAD and D3(BJ), 2 runs (117 to 118 atoms): 269 to 521 s each on 16 vCPUs (AMD EPYC).", "relaxations with a learned potential, and not DFT, 3 runs (115 to 118 atoms): 29 to 41 s each on one shared H100.", "checks of the proposed structures with the learned potential PET-MAD and D3(BJ), 3 runs (117 to 118 atoms): 23 to 377 s each on 8 vCPUs (AMD EPYC, Intel Xeon).", "r²SCAN+rVV10 relaxation in our DFT code, with the learned potential PET-MAD choosing the steps, 16 runs (112 to 118 atoms): 25 to 211 s each on 16 vCPUs (AMD EPYC, Intel Xeon).", "r²SCAN+rVV10 single point in our DFT code, with a search for lower electronic states, 19 runs (112 to 118 atoms): 40 to 201 s each on 16 vCPUs (AMD EPYC, AMD EPYC 9755, Intel Xeon).", "r²SCAN+rVV10 relaxation of a molecule in our DFT code, with the learned potential PET-MAD choosing the steps, 3 runs (2 to 5 atoms): 14 to 25 s each on 8 vCPUs (AMD EPYC, AMD EPYC 9755).", "r²SCAN+rVV10 single point of a molecule in our DFT code, with a search for lower electronic states, 3 runs (2 to 5 atoms): 20 to 40 s each on 8 vCPUs (AMD EPYC, AMD EPYC 9755).", "search for the step's paths with the learned potential PET-MAD and D3(BJ) (118 atoms): 5,475 s on 16 vCPUs (AMD EPYC).", "searches for saddles and their ends with a learned potential, and not DFT, 3 runs (118 atoms): 36 to 132 s each on one shared H100.", "turning groups about their bonds, with no energies: 2 s on 4 vCPUs (AMD EPYC).", "r²SCAN+rVV10 search for saddles and their ends in our DFT code, with the learned potential PET-MAD choosing the steps (118 atoms): 1,557 s on 16 vCPUs (AMD EPYC).", "rev-vdW-DF2 single point in our DFT code, with a search for lower electronic states, 2 runs (115 to 116 atoms): 57 to 60 s each on 16 vCPUs (AMD EPYC).", "RPBE single point in our DFT code, with a search for lower electronic states, 2 runs (115 to 116 atoms): 34 to 47 s each on 16 vCPUs (AMD EPYC).", "HSE06-D3(BJ) single point in our DFT code, with a search for lower electronic states (116 atoms): 414 s on 16 vCPUs (Intel Xeon).", "ωB97M-V single point in our DFT code, with a search for lower electronic states (116 atoms): 876 s on 16 vCPUs (AMD EPYC).", "rev-vdW-DF2 single point of a molecule in our DFT code, with a search for lower electronic states, 2 runs (2 to 3 atoms): 12 to 19 s each on 8 vCPUs (AMD EPYC, AMD EPYC 9755).", "RPBE single point of a molecule in our DFT code, with a search for lower electronic states, 2 runs (2 to 3 atoms): 6 to 12 s each on 8 vCPUs (AMD EPYC, AMD EPYC 9755).", "HSE06-D3(BJ) single point of a molecule in our DFT code, with a search for lower electronic states, 2 runs (2 to 3 atoms): 11 to 22 s each on 8 vCPUs (AMD EPYC, AMD EPYC 9755).", "ωB97M-V single point of a molecule in our DFT code, with a search for lower electronic states, 2 runs (2 to 3 atoms): 30 to 137 s each on 8 vCPUs (AMD EPYC, AMD EPYC 9755).", "HSE06-D3(BJ) single point in our DFT code, with a search for lower electronic states (115 atoms): 14 s on one H200.", "ωB97M-V single point in our DFT code, with a search for lower electronic states (115 atoms): 32 s on one H200.", "rev-vdW-DF2 single points on 4 structures in our DFT code, with a search for lower electronic states (118 atoms): 213 s on 16 vCPUs (AMD EPYC).", "RPBE single points on 4 structures in our DFT code, with a search for lower electronic states (118 atoms): 279 s on 16 vCPUs (AMD EPYC 9755).", "HSE06-D3(BJ) single points on 4 structures in our DFT code, with a search for lower electronic states (118 atoms): 891 s on 16 vCPUs (AMD EPYC).", "a run of our DFT code that needed more memory (118 atoms): 2,372 s on 16 vCPUs (AMD EPYC).", "ωB97M-V single points on 4 structures in our DFT code, with a search for lower electronic states (118 atoms): 3,875 s on 32 vCPUs (Intel Xeon).", "r²SCAN+rVV10 force constants by finite differences in our DFT code, 5 runs (115 to 118 atoms): 530 to 1,334 s each on 16 vCPUs (AMD EPYC, AMD EPYC 9755, Intel Xeon, Intel Xeon 6975P-C).", "r²SCAN+rVV10 force constants by finite differences in our DFT code, 2 runs (2 to 3 atoms): 31 to 68 s each on 8 vCPUs (AMD EPYC, AMD EPYC 9755)."]}